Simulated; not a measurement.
{"formula": "CoAl2", "space_group": "I4/mmm", "property": "plasma frequency and Fermi velocity", "method": {"name": "r²SCAN", "program": "The DFT code and BoltzTraP2 26.3.1", "known_error": "In our tests on 28 metals, its plasma frequencies missed the measured ones by 13% in the median and were mostly too high, most of all in the magnets Fe and FeSn, at 1.7 and 2.6 times the measured."}, "notes": ["BoltzTraP2 interpolated the bands from 444 irreducible k-points. The sums over the Fermi surface are at 300 K, without spin–orbit coupling. The plasma frequency is Drude's, unscreened. All electrons are taken to have one mean free path λ, which isn't calculated. Correlations that make electrons heavier are left out.", "These are the figures of the magnetic order that is given, and can change much with that order.", "The remaining notes are on the crystal's structure and ground state.", "r²SCAN puts the magnetic metals Cr, Fe and Co too low in energy beside many of their compounds, so one that has been made can seem unstable, most of all where that element is among its competing phases.", "r²SCAN can give a metal moments that are too large, or that the real one lacks, and can choose the wrong order."], "structure": {"cell": {"a": 3.032, "c": 8.355}, "sites": [["Co", "2a", 0, 0, 0], ["Al", "4e", 0, 0, 0.3455]], "relaxed_in": "r²SCAN", "starting_structure": "a calculated one from the Alexandria database"}, "values": {"plasma_frequency_eV": 4.24, "rms_fermi_velocity_1e5_m_per_s": 7.29, "resistivity_times_mean_free_path_1e-16_ohm_m2": 26.3, "lowest_plasma_frequency_eV": 3.33, "highest_plasma_frequency_eV": 4.62, "resistivity_times_mean_free_path_along_best_axis_1e-16_ohm_m2": 22.4, "resistivity_times_mean_free_path_along_worst_axis_1e-16_ohm_m2": 40.9, "spin_polarisation_of_current_percent": 99}, "ground_state": {"method": "r²SCAN", "program": "dft", "energy_above_hull_meV_per_atom": 49, "magnetic_order": "ferromagnetic"}, "notes_on_the_results": {"notes": ["The plasma frequency is 4.62 eV in the ab plane and 3.33 along c, with a root mean square of 4.24.", "The resistivity times λ is 22.4 × 10⁻¹⁶ Ω m² in the ab plane and 40.9 along c, with a harmonic mean of 26.3.", "The mean plasma frequency is 4.23 eV for the majority spin and 0.26 eV for the minority spin, which add in squares. In these sums the two spins have 0.10 and 0.07 states per eV and atom, with root-mean-square velocities of 9.43 and 0.70 × 10⁵ m/s. With one relaxation time, the current's spin polarisation is 99%, in favour of the majority spin."]}, "run_times": {"this_property": ["r²SCAN single point with band energies, 2 runs (3 atoms, 6,400 k-points, spin-polarised): 26 s (bands at 180 k-points) and 32 s (bands at 320 k-points) on 4 vCPUs (AMD EPYC).", "r²SCAN single point with band energies (3 atoms, 6,400 k-points, bands at 444 k-points, spin-polarised): 11 s on 16 vCPUs (AMD EPYC).", "BoltzTraP2, band interpolation and Boltzmann transport, 2 runs (3 atoms, 5 bands): 8 s (444 irreducible k-points) and 9 s (180 irreducible k-points) on 4 vCPUs (AMD EPYC).", "Together these used 7.9 vCPU-minutes."]}}